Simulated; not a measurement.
{"formula": "NbFeGa", "space_group": "P-62m", "property": "relaxed structure and formation energy", "method": {"name": "r²SCAN", "program": "dft", "known_error": "On magnetic metals in our tests, it missed measured formation enthalpies by 0.08 eV per atom and volumes by 2% on average. Its competing phases and elements may have used any of our builds. Put on one zero, their energies agreed within 0.13 meV per atom in nine of ten, but about one magnetic run in fifty ended in another state."}, "notes": ["A learned potential took the relaxation's first steps, and DFT finished it. No distortion of lower symmetry was looked for, except any that an order of spins or orbitals brings, so the crystal may be unstable against one.", "The hull is built from a list of measured and predicted phases of these elements, in the same method. Most of those were relaxed by a learned potential and then loosely by DFT, which in a few left the potential's cell as it was.", "In our tests the cohesive energies of 22 transition metals missed by 0.4 eV per atom on average, and a compound carries its elements' errors in proportion.", "The states at the Fermi level are averaged over about 0.1 eV.", "A label such as Fe1 counts that element's sites, in the structure's order.", "The formation energy is relative to bcc Nb, ferromagnetic bcc Fe and α-Ga.", "Our list of phases has no other structure of this formula, so none was compared.", "r²SCAN puts the magnetic metals Cr, Fe and Co too low in energy beside many of their compounds, so one that has been made can seem unstable, most of all where that element is among its competing phases. In our tests, the formation energies of CoSb, Co₂P, Zr₂Co, HfCo₂, FeGe, FeSi and Cr₃Si lay about 0.1 to 0.2 eV per atom above measured ones, but those of Pt's alloys with Cr or Fe (CrPt₃, FePt, FePt₃ and Fe₃Pt) lay about as far below.", "r²SCAN can give a metal moments that are too large, or that the real one lacks, and can choose the wrong order."], "caution": "Some of these results are doubtful; see the notes after them.", "structure": {"cell": {"a": 7.048, "c": 3.032}, "sites": [["Nb", "3f", 0.3777, 0, 0], ["Fe", "1a", 0, 0, 0], ["Fe", "2d", "1/3", "2/3", 0.5], ["Ga", "3g", 0.7137, 0, 0.5]], "relaxed_in": "r²SCAN", "before_relaxation": {"source": "a calculated one from the Alexandria database", "space_group": "P-62m", "cell": {"a": 6.986, "c": 3.052}, "sites": [["Nb", "3f", 0.3842, 0, 0], ["Fe", "1a", 0, 0, 0], ["Fe", "2d", "1/3", "2/3", 0.5], ["Ga", "3g", 0.7202, 0, 0.5]]}}, "values": {"formation_energy_eV_per_atom": -0.164, "energy_above_hull_meV_per_atom": 142, "cohesive_energy_eV_per_atom": 4.81, "band_gap_eV": 0.0, "states_at_fermi_level_per_eV_per_atom": 0.4, "unenhanced_sommerfeld_coefficient_mJ_per_K2_per_mol_of_atoms": 0.94, "density_g_per_cm3": 8.34, "volume_Å3_per_atom": 14.49, "magnetic_order": "antiferromagnetic", "kind_of_order_is_decided_in_this_method": true, "net_moment_μB_per_formula_unit": 0.0, "dimensions_of_bonding": 3, "is_polar": false, "nearest_neighbours_Å": {"Fe–Ga": 2.52, "Nb–Fe": 2.66}, "neighbours": {"Nb": "5 Fe (1 at 2.66 and 4 at 2.68 Å), 6 Ga (2 at 2.81 and 4 at 2.84 Å) and 2 Nb at 3.03 Å", "Fe1": "6 Ga at 2.52 Å and 3 Nb at 2.66 Å", "Fe2": "3 Ga at 2.53 Å, 6 Nb at 2.68 Å and 2 Fe at 3.03 Å", "Ga": "4 Fe (2 at 2.52 and 2 at 2.53 Å), 6 Nb (2 at 2.81 and 4 at 2.84 Å) and 2 Ga at 3.03 Å [anticuboctahedron]"}, "lowest_mixture_of_other_formulas": [{"formula": "Nb3Ga2", "space_group": "P4/mbm", "share_of_atoms": 0.556, "formation_energy_eV_per_atom": -0.449, "structure_is_from": "the Materials Project"}, {"formula": "Fe3Ga", "space_group": "Pm-3m", "share_of_atoms": 0.444, "formation_energy_eV_per_atom": -0.126, "structure_is_from": "the Materials Project"}], "energy_above_that_mixture_meV_per_atom": 142}, "notes_on_the_results": {"notes": ["In its magnetic order, a distortion shifts atoms by up to 0.07 Å, which is averaged out in the structure that is given."]}, "run_times": {"relaxation_and_ground_state": ["The learned potential PET-OMat, first guess at the structure, which DFT may not use (9 atoms): 6 s on 4 vCPUs (AMD EPYC).", "r²SCAN single point, 2 runs (9 atoms, spin-polarised): 95 s (432 k-points, light settings) and 4.4 min (128 k-points) on 4 vCPUs (Intel Xeon).", "r²SCAN relaxation, 3 runs (spin-polarised): from 32 s (9 atoms, 324 k-points, 7 steps) to 52 s (18 atoms, 6×6×6 k-mesh, 6 steps) on 16 vCPUs (Intel Xeon), summing to 1.9 min.", "r²SCAN single point, 13 runs (9 atoms): from 19 s (468 k-points, light settings) to 1.7 min (784 k-points, spin-polarised) on 4 vCPUs (Intel Xeon), summing to 9.8 min.", "r²SCAN single point, 17 runs (18 atoms, spin-polarised): from 17 s (6×6×6 k-mesh, light settings) to 50 s (324 k-points, light settings) on 16 vCPUs (Intel Xeon), summing to 8.5 min.", "r²SCAN single point with band energies (18 atoms, 392 k-points, bands at 135 k-points, spin-polarised): 77 s on 16 vCPUs (Intel Xeon).", "Together these used 4.2 vCPU-hours."]}}